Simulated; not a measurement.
{"film": "amorphous In–Ga oxide (In:Ga = 1:5)", "defect": "one H in an oxygen vacancy", "series": "Single H atoms in oxygen vacancies in amorphous In–Ga oxide (In:Ga = 1:5), from site to site", "method": "Plane-wave PAW DFT in our DFT code, at the one k-point (¼, ¼, ¼) and at the film's own fixed lattice. r²SCAN found the structures, with the middle of a smooth cutoff at 330 eV in the searches and then at 540 eV. HSE06, DD-PBE0 and HISS are single points at those structures, at 510 eV. DD-PBE0 has 1/ε∞ = 0.298 of exact exchange, by the film's calculated ε∞, and HISS is a double range-separated hybrid. An even number of electrons was relaxed without spin, and then tested for a lower magnetic state in r²SCAN, but in the hybrids only at saddles with a narrow gap. \"HSE06, relaxed\" is no single point, but has each structure converged again in HSE06. At each charge DFT relaxed starting structures about the site, and for a full shell that stayed there a learned potential proposed more. The lowest form at the site was taken, which needn't be the lowest in the cell. Where hops were searched, it then settled, step by step, into any lower minimum that it reaches with its electrons kept, either over less than 0.2 eV or, if that minimum is no hop away, by a way no higher than its lowest hop. Values are for the settled form unless they say otherwise. Only forms with the H on metal were searched, and a hydroxyl beside trapped electrons may lie lower. Further electrons count as the defect's if a metal within 4.2 Å of the H has a good share of them, so their trap may be a new bond beside it. Some starts at −1 moved metals or an O by 1 to 3 Å to make room for one, and how fast such a form arises is unknown. The learned potential followed up only the first round of those starts, and only where that gave a new or lower form. A formation energy has the Fermi level at the conduction edge, counts O from ½O₂ and H from ½H₂ at rest, and has Kumagai and Oba's correction for a charge's images. A level (q/q′) is the Fermi level at which those charges tie. Levels are counted from the same method's conduction edge in the perfect cell, with its atoms at rest, so a negative one is in the gap and a positive one in the band. That edge is at Γ, from a 2×2×2 mesh. Electrons that spread over more than a quarter of the atoms are the band's, and give no value. Atoms' shares and charges, lengths and harmonic wavenumbers are r²SCAN's. A free energy adds the ideal gas and three modes for each atom that comes or goes, and no other change in the film's vibrations or edges. To see whether the glass itself had relaxed, each full shell's form was undone, with any missing O put back in the best of up to 25 holes. A form one hop away wasn't, and may include such a gain. It's the end of one of the lowest few hops, and others may end lower. In, Ga and Zn count as bonded to O within 2.65, 2.35 and 2.5 Å, and to H within 2.45, 2.2 and 2.25. A bond to O is broken or made if it passes that by 0.15 Å on both sides. Coordinates are in Å from the O, the vacant site, the H or the middle of two H.", "film's_making": "The film is modelled by 8 cubic, periodic and stoichiometric cells of 180 atoms, with no surface and no hydrogen of their own. A learned potential cooled each from a melt, at 10 K/ps from 1,900 to 700 K, at no pressure. r²SCAN relaxed the cells to zero pressure, though a cube keeps a shear stress of about 1 GPa, and aged them: it put a vacancy (neutral, and +2) or a proton at each O, or a hydride beside each metal atom, relaxed, undid that and relaxed again, and kept any form that was over 0.04 eV lower with no O–O or metal–metal bond. A wider search can still find lower ones. A sputtered or ALD film isn't made so, and its structure may differ.", "known_errors": "At 34 sites r²SCAN's search was repeated with twice the effort and another seed. Of their 60 forms, 49 kept their energy within 0.05 eV. Seven came out lower, by up to 0.4 eV (about 30% of r²SCAN's gap), and four higher, by up to 0.75. Forms in five compositions were relaxed again in cells eight times as large, in r²SCAN at the lower cutoff and with no new search. Some bare vacancies then gave their electrons to the band, and fell by 0.4 to 1.5 eV (30% of r²SCAN's gap or more), so the small cell can hold forms that a film wouldn't. They were all three neutral ones whose filled level lay within 0.3 eV of the conduction edge, three of 13 from there to 0.7, and seven of nine at +1 within 0.6, but none of 13 deeper forms. With electrons kept at the defect, 39 levels moved by 0.05 eV (root mean square; 4% of that gap), and 81 formation energies by 0.06, but 20 others, in which more than five atoms move over 0.5 Å, by 0.18 (15%). At the same structures, 16 r²SCAN levels differed in VASP by 0.04 eV, and 40 formation energies by 0.07 (root mean squares; 3 and 5% of the gap). From each method's conduction edge, 29 levels lay on average 0.57 eV higher in r²SCAN than in the RPA with G₀W₀'s edge, and 0.40 higher in HSE06 (19 and 14% of G₀W₀'s gap). DD-PBE0's and HISS's differed from the RPA's by 2 and 5% of it (root mean squares), though their gaps are 17% wider. Those tests were made before starts that rearrange the film were added at −1. With about twice the starts, that form's energy then stayed within 0.05 eV at 11 of 16 sites, fell at two, by up to 0.7 eV (about half of r²SCAN's gap), and rose at three, by up to 0.5. In cells eight times as large, 20 forms with two electrons trapped beside one H were relaxed again too. Five of the nine whose filled level lay over r²SCAN's conduction edge or within 0.3 eV of it gave them to the band, but none of 11 deeper ones. With their electrons kept, their levels moved by 0.05 eV (root mean square; 3% of r²SCAN's gap). ", "lab_check": "We found no measured thermodynamic level or formation energy of this defect in an amorphous film, so those and their trends with composition are unchecked. In crystalline ZnO, r²SCAN makes H on an O site a shallow donor, as is observed. Five of hydrogen's harmonic wavenumbers in crystalline ZnO and In₂O₃ were 5.3% from measured ones in r²SCAN (root mean square, with the stretches' anharmonicity taken out), which just misses our bar of 5%. This defect's two were 8% low and 5% high. HSE06's gap of amorphous InGaZnO₄ is 21% under measured ones, and DD-PBE0's and HISS's are 8 to 9% over.", "cell": {"atoms": "In12 Ga60 O108", "side_Å": 13.06, "film's_density_g/cm³": 5.5}, "site": "cell 4, site 106 (Ga4), an O that was chosen at random, apart from its cell's others", "that_O_in_the_perfect_film": {"its_metals_(and_how_many_O_each_has)": "Ga at 1.86 Å (4 O), Ga at 1.97 Å (5 O), Ga at 2.11 Å (5 O), Ga at 2.30 Å (5 O)", "Bader_charge_e": -1.32, "electron's_potential_energy_over_the_mean_at_O_eV": 0.03, "atoms_within_3.5_Å_xyz": "O 0.00 0.00 0.00; Ga -0.19 1.15 1.45; Ga -0.35 -1.94 -0.04; Ga -0.10 0.22 -2.10; Ga 2.25 0.49 -0.04; O -0.33 -1.65 -1.91; O 1.64 1.04 -1.73; O 1.05 2.35 0.98; O -2.08 -1.69 0.84; O -0.35 -0.07 2.89; O 0.88 -2.44 1.42; O 2.62 -1.35 -0.35; O 2.35 0.11 1.82; O -1.89 0.65 -2.44; Ga -1.86 -1.04 2.53; O -1.76 2.03 2.10"}, "cell's_gap_eV": {"r²SCAN": 2.01, "HSE06": 3.14, "DD-PBE0": 4.34, "HISS": 4.18, "HSE06, relaxed": 3.17}, "calculated_static_permittivity_in_the_correction": 11.8, "charges": [{"charge": "+1", "starting_structures": "24", "hydrogen_is": "H on metal", "hydrogen": [{"nearest_O_Å": 2.593, "its_metals": "Ga at 1.59 Å (3 O)", "Bader_charge_e": -0.45}], "from_the_chosen_site_Å": 0.6, "film's_change": {"furthest_move": "Ga by 0.44 Å", "bonds_broken": "1 Ga–O", "bonds_made": "1 Ga–O"}, "atoms_within_3.5_Å_xyz": "H 0.00 0.00 0.00; Ga 0.24 0.95 1.25; Ga 0.05 -2.44 -0.30; Ga 0.36 0.09 -2.49; O -1.56 -1.98 0.59; O 0.14 -0.34 2.67; O 0.17 -1.79 -2.02; O 2.03 0.71 -1.75; O 1.53 2.15 0.91; Ga -1.34 -1.33 2.29; O -1.30 1.82 1.96; Ga 2.97 0.19 -0.24; O -1.46 0.35 -2.65; O -1.39 2.74 -0.75; O 1.33 -2.74 1.10; O 2.82 -0.18 1.58", "H's_wavenumbers_cm⁻¹": [1794, 769, 560], "formation_energy_eV": {"r²SCAN": 3.66, "HSE06": 3.69, "DD-PBE0": 4.22, "HISS": 4.27, "HSE06, relaxed": 3.72}, "of_which_the_images'_correction_in_r²SCAN_eV": 0.09, "to_add_for_a_free_energy_eV": {"for its O, against 0.2 bar of O₂": {"100 °C": -0.39}, "for its H, against 0.05 bar of H₂": {"100 °C": 0.31, "250 °C": 0.43}, "note": "Those two gases can't be in equilibrium together. In H₂, water sets a far lower potential for O, which wasn't calculated."}}, {"charge": "0", "starting_structures": "11, of which 7 gave electrons to the conduction band and 2 trapped their charge elsewhere in the film", "hydrogen_is": "H on metal", "hydrogen": [{"nearest_O_Å": 2.481, "its_metals": "Ga at 1.60 Å (3 O), Ga at 2.05 Å (4 O)", "Bader_charge_e": -0.44}], "trapped_electrons": {"of_the_highest_filled_level": "Ga with 4 O has 30% (and gains 0.44 e), Ga with 3 O has 11% (and gains 0.37 e)", "closest_of_those_metals": "Ga–Ga at 2.96 Å, against 2.96 in the perfect film"}, "from_the_chosen_site_Å": 0.54, "film's_change": {"furthest_move": "O by 1.61 Å", "move_over_0.5_Å": "6 O and 3 Ga", "bonds_broken": "2 In–O and 3 Ga–O", "bonds_made": "1 In–O and 2 Ga–O"}, "trapped_electrons'_Kohn–Sham_level_eV": {"r²SCAN": -0.26, "HSE06": -0.82, "DD-PBE0": -1.86, "HISS": -1.42, "HSE06, relaxed": -0.85}, "formation_energy_eV": {"r²SCAN": 5.75, "HSE06": 5.63, "DD-PBE0": 5.71, "HISS": 6.0, "HSE06, relaxed": 5.64}}, {"charge": "−1", "starting_structures": "110, of which 50 gave electrons to the conduction band, 13 trapped their charge elsewhere in the film and 4 went to another place or bonding", "hydrogen_is": "H on metal", "hydrogen": [{"nearest_O_Å": 2.377, "its_metals": "Ga at 1.60 Å (4 O)", "Bader_charge_e": -0.46}], "trapped_electrons": {"of_the_highest_filled_level": "In with 3 O has 20% (and gains 0.60 e), Ga with 3 O has 17% (and gains 0.53 e)", "closest_of_those_metals": "In–Ga at 2.57 Å, against 3.21 in the perfect film"}, "from_the_chosen_site_Å": 0.47, "film's_change": {"furthest_move": "O by 1.05 Å", "move_over_0.5_Å": "2 O and 1 Ga", "bonds_broken": "3 In–O and 2 Ga–O", "bonds_made": "1 In–O and 1 Ga–O"}, "atoms_within_3.5_Å_xyz": "H 0.00 0.00 0.00; Ga -0.30 -1.57 0.04; Ga -0.03 0.42 -2.20; O 0.99 2.13 0.35; O -0.26 -1.42 -1.93; Ga 2.31 0.82 0.08; O -2.04 -1.27 0.99; O 1.69 1.10 -1.76; O 0.94 -2.06 1.56; O 2.66 -1.01 -0.18; O -0.23 0.48 2.89; Ga 0.13 2.17 1.98; O -1.80 1.00 -2.24; Ga -1.78 -0.44 2.60; O 2.45 0.49 1.98; O -0.38 -3.41 -0.22", "H's_wavenumbers_cm⁻¹": [1763, 854, 713], "trapped_electrons'_Kohn–Sham_level_eV": {"r²SCAN": -0.56, "HSE06": -1.26, "DD-PBE0": -2.3, "HISS": -1.83, "HSE06, relaxed": -1.38}, "formation_energy_eV": {"r²SCAN": 5.13, "HSE06": 4.6, "DD-PBE0": 4.14, "HISS": 4.43, "HSE06, relaxed": 4.56}, "of_which_the_images'_correction_in_r²SCAN_eV": 0.11, "to_add_for_a_free_energy_eV": {"for its O, against 0.2 bar of O₂": {"100 °C": -0.39}, "for its H, against 0.05 bar of H₂": {"100 °C": 0.32}, "note": "Those two gases can't be in equilibrium together. In H₂, water sets a far lower potential for O, which wasn't calculated."}}], "level_(+1/−1)_from_the_conduction_edge_eV": {"r²SCAN": 0.73, "HSE06": 0.46, "DD-PBE0": -0.04, "HISS": 0.08, "HSE06, relaxed": 0.42}, "stable_charge_at_the_conduction_edge,_before_any_hop": {"r²SCAN": "+1", "HSE06": "+1", "DD-PBE0": "−1", "HISS": "+1", "HSE06, relaxed": "+1"}, "those_methods_agree_on_it": false, "formation_energy_of_this_site's_vacancy_with_no_H,_before_any_settling_elsewhere,_by_charge_eV": {"+2": {"r²SCAN": 3.53, "HSE06": 3.6, "DD-PBE0": 4.57, "HISS": 4.35, "HSE06, relaxed": 3.67}, "0": {"r²SCAN": 4.35, "HSE06": 4.2, "DD-PBE0": 4.32, "HISS": 4.67, "HSE06, relaxed": 4.2}}, "energy_of_filling_it_from_H₂,_for_each_H,_with_electrons_at_the_conduction_edge_eV": {"from charge 0 to +1": {"r²SCAN": -0.69, "HSE06": -0.51, "DD-PBE0": -0.1, "HISS": -0.4, "HSE06, relaxed": -0.48}, "from charge +2 to +1": {"r²SCAN": 0.13, "HSE06": 0.09, "DD-PBE0": -0.35, "HISS": -0.08, "HSE06, relaxed": 0.04}}, "notes": ["At charge 0, in r²SCAN, the highest filled level lies over the conduction edge or within 0.6 eV of it, so in a larger cell the band may take its electrons.", "At charge −1, a start whose charge was trapped further off, and so doesn't count as this defect's, lay 0.4 eV lower in the search.", "At charge −1, a start in which the vacancy or its H went to another place or bonding lay 1.1 eV lower in the search."], "note_on_the_runs": "A run of rough relaxations has up to four, with the time of all and the steps of the longest.", "run_times": ["rough r²SCAN relaxations of a search, in our DFT code, 70 runs (180 atoms): 103 to 2,378 s each on 4 vCPUs (AMD EPYC, AMD EPYC 9755, Intel Xeon).", "relaxations with a learned potential, and not DFT, 2 runs (180 atoms): 6 to 7 s each on one shared H100.", "r²SCAN relaxation and single point, in our DFT code, 5 runs (180 atoms): 340 to 913 s each on 8 vCPUs (AMD EPYC 9755, Intel Xeon).", "single points in HSE06, DD-PBE0, HISS, with the search for lower states, in our DFT code, 4 runs (180 atoms): 53 to 141 s each on one H100.", "HSE06 relaxation and single point, in our DFT code, 4 runs (180 atoms): 23 to 85 s each on one H100.", "r²SCAN force constants by finite differences, in our DFT code, 3 runs (180 atoms): 190 to 403 s each on 8 vCPUs (AMD EPYC, AMD EPYC 9755, Intel Xeon).", "the molecule O₂ in each method, in our DFT code (2 atoms): 52 s on one H200.", "the molecule H₂ in each method, in our DFT code (2 atoms): 52 s on one H200.", "rough r²SCAN relaxations of a search, in our DFT code (180 atoms): 13 s on one H200.", "r²SCAN relaxation and single point, in our DFT code (180 atoms): 11 s on one H200.", "single points in HSE06, DD-PBE0, HISS, with the search for lower states, in our DFT code (180 atoms): 37 s on one H200.", "HSE06 relaxation and single point, in our DFT code (180 atoms): 20 s on one H200.", "single points in r²SCAN, HSE06, DD-PBE0, HISS, with the search for lower states, in our DFT code (180 atoms): 137 s on one H200.", "single points in HSE06, with the search for lower states, in our DFT code (180 atoms): 36 s on one H200."]}